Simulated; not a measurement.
{"formula": "AgZnGaTe3", "space_group": "Cm", "property": "surface energy and band edges", "of": {"face": "(1 1 2)", "terminations": ["Te, with AgZnGaTe2 at 0.12 Å beneath it as cut", "AgZnGaTe2, with Te at 0.12 Å beneath it as cut"]}, "method": {"name": "r²SCAN+rVV10 on a slab", "program": "dft"}, "notes": ["The slab's two sides differ, so its energy and stress are their means, and any pair of numbers is in the order of the terminations.", "The slab is bare and stoichiometric. A learned potential (PET-OMat) chose its cut.", "The values leave out spin–orbit coupling.", "The remaining notes are on the crystal's structure and ground state.", "r²SCAN+rVV10 puts Cu's and Ag's filled d levels too high, so such a compound's gap is typically 0.6 to 1.1 eV too narrow, and can close.", "With spin–orbit coupling a gap in r²SCAN+rVV10 is usually too narrow, so it needn't be nearer the real one than the gap without."], "caution": "Some of these results are doubtful; see the notes after them.", "structure": {"cell": {"a": 14.475, "b": 4.325, "c": 6.264, "beta": 115.54}, "sites": [["Ag", "2a", 0, 0, 0], ["Zn", "2a", 0.3327, 0, 0.3272], ["Ga", "2a", 0.6645, 0, 0.6748], ["Te", "2a", 0.1719, 0, 0.4286], ["Te", "2a", 0.4971, 0, 0.7254], ["Te", "2a", 0.8269, 0, 0.0819]], "relaxed_in": "r²SCAN+rVV10", "starting_structure": "a calculated one, made by putting other elements into a structure from the Materials Project or the Crystallography Open Database and relaxing it with the learned potential PET-OMat", "slab": {"atoms": 48, "thickness_A": 17.5, "surface_cell": {"a": 7.55, "b": 10.68, "gamma": 89.4}}}, "values": {"mean_surface_energy_J_per_m2": null, "ionisation_energy_eV": null, "electron_affinity_eV": null}, "ground_state": {"method": "r²SCAN+rVV10", "program": "dft", "energy_above_hull_meV_per_atom": 17, "magnetic_order": "none"}, "notes_on_the_results": {"notes": ["As cut, the slab has an electric field inside, from a polar cut or from charge that passes between its sides, and it wasn't relaxed. Another termination of this face needn't have one. Such a field tilts a slab's levels, and makes its energy depend on its thickness. So its figures are unreliable, and none is given as a value.", "The cut breaks 2.5 Ag–Te (2.75 to 2.76 Å), 2.5 Ga–Te (2.62 to 2.69 Å) and 2.5 Zn–Te (2.60 to 2.63 Å) bonds per nm², for the two new faces together."], "on_the_method": {"known_error": "None applies, since it gives no value."}}, "run_times": {"this_property": ["The learned potential PET-OMat, first guess at the structure, which DFT may not use (6 atoms): 8 s on 4 vCPUs (AMD EPYC).", "The learned potential PET-OMat, screening and relaxations of candidate slabs, 4 runs (at most 128 atoms): from 44 s (1 face) to 4.1 min (15 faces) on 16 vCPUs, summing to 6.6 min.", "r²SCAN+rVV10 relaxation in a fixed cell, 5 runs (cell with vacuum): from 40 s (18 atoms, 18 k-points, 5 steps) to 96 s (48 atoms, 8 k-points, 6 steps) on 16 vCPUs (AMD EPYC), summing to 5.4 min.", "r²SCAN+rVV10 single point, 7 runs: from 16 s (6 atoms, 240 k-points) to 2.2 min (30 atoms, 15 k-points, cell with vacuum) on 4 vCPUs, summing to 6.3 min.", "r²SCAN+rVV10 single point, 14 runs: from 14 s (18 atoms, 35 k-points, cell with vacuum) to 4.3 min (48 atoms, 56 k-points, cell with vacuum) on 16 vCPUs (AMD EPYC), summing to 18 min.", "r²SCAN+rVV10 single point with band energies, 2 runs (cell with vacuum): 2.2 min (48 atoms, 15 k-points, bands at 17 k-points) and 3.0 min (24 atoms, 104 k-points, bands at 32 k-points) on 16 vCPUs (AMD EPYC).", "r²SCAN+rVV10 single point with band energies, 2 runs (6 atoms, bands at 1 k-point): 15 s (100 k-points) and 17 s (135 k-points) on 4 vCPUs (AMD EPYC).", "HSE06 single point with band energies (6 atoms, 100 k-points, bands at 3 k-points): 31 s on 16 vCPUs (AMD EPYC).", "HSE06 single point, 3 runs: from 50 s (6 atoms, 100 k-points) to 14 min (30 atoms, 6 k-points, cell with vacuum) on 16 vCPUs (AMD EPYC), summing to 27 min.", "Together these used 17 vCPU-hours.", "These runs were for 5 cuts of its faces together."]}}